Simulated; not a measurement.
{"material": "amorphous B₄₄Si₂₅Ge₂₃P₈ oxide", "family": "silicate glasses and oxynitrides", "design": {"base": "B", "second": "Si", "second_percent": 25, "third": "P", "third_percent": 8, "fourth": "Ge", "fourth_percent": 23, "nitrogen": 0}, "nominal_atomic_percent": {"B": 15.6, "Ge": 8.16, "O": 64.54, "P": 2.84, "Si": 8.87}, "method": "The learned potential PET-MAD-S 1.6 cooled 6 melts of about 98 atoms (starting temperature 4100 to 4500 K) at 110 to 120 K/ps, with its pressure corrected to DFT's, to 45% of their starting temperature, and then to 300 K in a few ps. r²SCAN+rVV10 then relaxed each glass's atoms and volume at 0 K. Springs kept the hot anions from pairing. So fast a quench leaves more disorder than a real glass has, and the composition may really crystallise or unmix. VASP then calculated the cells in r²SCAN+rVV10 at one k-point, without spin. A cell counts as relaxed if no force is over 0.15 eV/Å. A learned potential proposes how the ions follow a strain or a field, and directions in which it slides are pinned. That can leave one cell's modulus a fifth too high. The moduli are Voigt's averages, an upper bound. Neighbours are counted within 1.32 times the cation's usual distance to its three nearest anions, and their means are over the cations. The mean bond length averages each kind of bond's median. The formation energy is from the elements' crystals and molecules, whose runs had their own cutoff and k-meshes, with no correction. The electrons' responses are plain r²SCAN's. The spectrum is of independent electrons on a finer mesh, with the empty bands raised by HSE06's shift. Tauc's line is fitted where α is 30,000 to 200,000 per cm, and no gap is given where it ends well below the cells' lowest transitions. The index is at 633 nm, from ε∞ in a finite field, with that spectrum's dispersion.", "check_against_measurements": {"summary": "Against measurements on dense films and bulk glasses of oxides and oxynitrides, this method's mean error, and its root-mean-square error in a change, were: density 1% low and 5% (45 cases); Young's modulus 18% low and 21% (29 cases); index 1% high and 3% (34 cases); dielectric constant κ 3% low and 37% (76 cases); Tauc gap 13% low and 23% (31 cases, and 1 with no value). Over amorphous materials of all sorts, they were 1% high and 2% for 50 bond lengths, and 1% high and 13% for 53 coordination numbers. No formation energy or thermal conductivity was compared.", "properties": {"density": {"bar": "met", "least_change_taken_as_resolved": "12%"}, "Young's modulus": {"bar": "missed, with an error in a change of 21% (23% among films), against a bar of 11% and 64% for predicting no change", "least_change_taken_as_resolved": "26%"}, "refractive index": {"bar": "missed, with an error in a change of 4.1% among films, against a bar of 3.5% and 19% for predicting no change", "least_change_taken_as_resolved": "7%"}, "dielectric constant κ": {"bar": "missed, with an error in a change of 37% (45% among films), against a bar of 15% and 90% for predicting no change", "least_change_taken_as_resolved": "57%"}, "Tauc gap": {"bar": "missed, with an error in a change of 23%, against a bar of 9% and 39% for predicting no change", "least_change_taken_as_resolved": "26%"}, "mean bond length": {"bar": "missed, with an error in a change of 2.7% among films, against a bar of 2% and 22% for predicting no change", "least_change_taken_as_resolved": "4%"}, "mean coordination number": {"bar": "missed, with an error in a change of 13% (15% among films), against a bar of 10% and 69% for predicting no change", "least_change_taken_as_resolved": "17%"}}}, "density_g_per_cm3": {"mean": 2.571, "standard_error": 0.038, "cells": 6}, "youngs_modulus_gpa": {"mean": 40.712, "standard_error": 1.794, "cells": 6}, "refractive_index": {"mean": 1.518, "standard_error": 0.009, "cells": 4}, "static_dielectric_constant": {"mean": 4.308, "standard_error": 0.138, "cells": 4}, "tauc_gap_ev": {"mean": 6.194, "standard_error": 0.049, "cells": 4}, "mean_coordination": {"mean": 3.606, "standard_error": 0.015, "cells": 6}, "mean_bond_length_angstrom": {"mean": 1.553, "standard_error": 0.002, "cells": 6}, "formation_energy_ev_per_atom": {"mean": -2.416, "standard_error": 0.005, "cells": 6}, "reuss_lower_bound_on_youngs_modulus_gpa": 35.323, "neighbours": {"B": {"O": {"number": 3.066, "median_distance_angstrom": 1.371}}, "Ge": {"O": {"number": 4.062, "median_distance_angstrom": 1.748}}, "O": {"B": {"number": 0.736, "median_distance_angstrom": 1.371}, "Ge": {"number": 0.515, "median_distance_angstrom": 1.748}, "P": {"number": 0.179, "median_distance_angstrom": 1.547}, "Si": {"number": 0.549, "median_distance_angstrom": 1.617}}, "P": {"O": {"number": 4.0, "median_distance_angstrom": 1.547}}, "Si": {"O": {"number": 4.0, "median_distance_angstrom": 1.617}}}, "spectrum": {"note": "Near and below the gap it includes the defect states that so fast a quench leaves.", "photon_energy_ev": [5.2, 5.7, 6.2, 6.7, 7.2, 7.7, 8.2, 8.7, 9.2], "epsilon_2": [0.0, 0.001, 0.011, 0.035, 0.158, 0.385, 0.588, 0.744, 0.796]}, "notes_on_the_results": {"remarks": ["HSE06's highest filled and lowest empty levels at Γ, which may be a defect's, lie 5.59, 6.07, 5.95, 5.74 eV apart in the cells. It puts the six levels on each side of the gap 1.36 eV further apart, on average, than r²SCAN does.", "Tauc's line is fitted to the cells' mean r²SCAN spectrum of independent electrons, raised by that much, where α is 30,000 to 200,000 cm⁻¹. α first reaches 10,000 cm⁻¹ at 6.85 eV and 100,000 cm⁻¹ at 7.90 eV.", "The cells' own indices are 1.512, 1.544, 1.505, 1.512, and those cells' mean density is 2.561 g/cm³."]}, "run_times": ["melt and quench on the learned potential PET-MAD-S 1.6 (with VASP's single points, to correct its pressure), 6 runs (96 to 99 atoms): 6,973 to 16,459 s each on 4 vCPUs (AMD EPYC).", "r²SCAN+rVV10 relaxation in VASP, 6 runs (96 to 99 atoms): 536 to 3,771 s each on 16 vCPUs (AMD EPYC).", "r²SCAN response to a field in VASP, 4 runs (96 to 99 atoms): 1,047 to 2,375 s each on 16 vCPUs (AMD EPYC).", "r²SCAN response to a field in VASP (again, by damped steps, as the Born charges had missed their sum rule), 3 runs (96 to 99 atoms): 1,697 to 2,424 s each on 16 vCPUs (AMD EPYC).", "r²SCAN+rVV10 force constants in VASP, 4 runs (96 to 99 atoms): 1,103 to 1,396 s each on 16 vCPUs (AMD EPYC).", "r²SCAN+rVV10 elastic constants in VASP, 6 runs (96 to 99 atoms): 1,886 to 3,614 s each on 16 vCPUs (AMD EPYC, Intel Xeon).", "HSE06 levels in VASP, 4 runs (96 to 99 atoms): 181 to 223 s each on 16 vCPUs (AMD EPYC).", "r²SCAN optical spectrum in VASP, 4 runs (96 to 99 atoms): 541 to 810 s each on 16 vCPUs (AMD EPYC, Intel Xeon)."]}